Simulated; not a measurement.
{"formula": "SrPt2B", "space_group": "P6_222", "property": "relaxed structure and formation energy", "method": {"name": "r²SCAN", "program": "our DFT code", "known_error": "On alloys and other crystals with few anions or none in our tests, it missed measured formation enthalpies by 0.05 eV per atom and volumes by 1.5% on average. Its competing phases and elements may have used any of our builds. Put on one zero, their energies agreed within 0.13 meV per atom in nine of ten, but about one magnetic run in fifty ended in another state."}, "notes": ["A learned potential took the relaxation's first steps, and DFT finished it. No distortion of lower symmetry was looked for, except any that an order of spins or orbitals brings, so the crystal may be unstable against one.", "The values with spin–orbit coupling rest on a further run, with no atom moved. All the others leave it out. In our tests on six compounds, our DFT code and VASP differed by 0.01 eV per atom on average in the coupling's effect on the formation energy.", "The hull is built from a list of measured and predicted phases of these elements, in the same method. Most of those were relaxed by a learned potential and then loosely by DFT, which in a few left the potential's cell as it was.", "In our tests the cohesive energies of 22 transition metals missed by 0.4 eV per atom on average, and a compound carries its elements' errors in proportion.", "The states at the Fermi level are averaged over about 0.1 eV.", "The formation energy is relative to fcc Sr (ferromagnetic in r²SCAN, unlike the real metal; the moments lower that metal by about 8 meV per Sr atom), fcc Pt and α-rhombohedral B.", "Our list of phases has no other structure of this formula, so none was compared."], "structure": {"cell": {"a": 5.664, "c": 7.528}, "sites": [["Sr", "3c", 0.5, 0, 0], ["Pt", "6i", 0.1477, 0.2954, 0], ["B", "3d", 0.5, 0, 0.5]], "relaxed_in": "r²SCAN", "before_relaxation": {"source": "a calculated one, made by putting other elements into a structure from the Materials Project or the Crystallography Open Database and relaxing it with the learned potential PET-OMat", "space_group": "P6_222", "cell": {"a": 5.709, "c": 7.529}, "sites": [["Sr", "3c", 0.5, 0, 0], ["Pt", "6i", 0.1467, 0.2934, 0], ["B", "3d", 0.5, 0, 0.5]]}}, "values": {"formation_energy_eV_per_atom": -0.779, "energy_above_hull_meV_per_atom": 42, "cohesive_energy_eV_per_atom": 5.62, "band_gap_eV": 0.0, "states_at_fermi_level_per_eV_per_atom": 0.48, "unenhanced_sommerfeld_coefficient_mJ_per_K2_per_mol_of_atoms": 1.14, "density_g_per_cm3": 11.64, "volume_Å3_per_atom": 17.43, "magnetic_order": "none", "formation_energy_with_spin_orbit_eV_per_atom": -0.739, "band_gap_with_spin_orbit_eV": 0.0, "states_at_fermi_level_with_spin_orbit_per_eV_per_atom": 0.48, "dimensions_of_bonding": 3, "is_polar": false, "nearest_neighbours_Å": {"Pt–B": 2.14, "Sr–Pt": 3.05}, "neighbours": {"Sr": "10 Pt (4 at 3.05, 4 at 3.18 and 2 at 3.46 Å) and 4 B at 3.10 Å", "Pt": "2 B at 2.14 Å (124° apart), 3 Pt at 2.90 Å and 5 Sr (2 at 3.05, 2 at 3.18 and 1 at 3.46 Å)", "B": "4 Pt at 2.14 Å and 4 Sr at 3.10 Å"}, "shortest_distances_of_other_pairs_Å": {"Sr–Sr": 3.78}, "lowest_mixture_of_other_formulas": [{"formula": "Sr3Pt7B2", "space_group": "R-3m", "share_of_atoms": 0.6, "formation_energy_eV_per_atom": -0.859, "structure_is_from": "OQMD"}, {"formula": "SrPt2", "space_group": "Fd-3m", "share_of_atoms": 0.225, "formation_energy_eV_per_atom": -0.946, "structure_is_from": "the Materials Project"}, {"formula": "SrB6", "space_group": "Pm-3m", "share_of_atoms": 0.175, "formation_energy_eV_per_atom": -0.527, "structure_is_from": "the Materials Project"}], "energy_above_that_mixture_meV_per_atom": 42}, "notes_on_the_results": {"notes": ["No lower state came from starting with parallel spins."]}, "run_times": {"relaxation_and_ground_state": ["The learned potential PET-MAD, first guess at the structure, which DFT may not use (12 atoms): 21 s on 4 vCPUs (AMD EPYC).", "Our DFT code, r²SCAN single point, 5 runs (12 atoms): from 9 s (245 k-points, light settings) to 27 s (567 k-points) on 4 vCPUs (AMD EPYC), summing to 87 s.", "Our DFT code, r²SCAN relaxation (12 atoms, 245 k-points, 5 steps): 11 s on 16 vCPUs (AMD EPYC).", "Our DFT code, r²SCAN single point with band energies (12 atoms, 294 k-points, bands at 109 k-points): 14 s on 16 vCPUs (AMD EPYC).", "Our DFT code, r²SCAN single point with density of states (12 atoms, 100 k-points, 800-point k-mesh for the density of states): 27 s on 4 vCPUs (AMD EPYC).", "Our DFT code, r²SCAN+SOC single point with density of states (12 atoms, 100 k-points, 800-point k-mesh for the density of states): 28 s on 16 vCPUs (AMD EPYC).", "Together these used 23 vCPU-minutes."]}}